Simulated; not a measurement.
{"formula": "FeBAs2O6", "space_group": "C2/c", "property": "Bader charges", "method": {"name": "r²SCAN+U+rVV10 (U = 2.5 eV on Fe), with Bader's analysis of the density", "program": "our DFT code", "known_error": "In our tests on over 100 crystals, our DFT code's and VASP's mean charges of an element differed by 0.01 e in the median, and by about 0.3 e at most, in perchlorates, where our DFT code's match a calculation with all the electrons."}, "notes": ["Sites are numbered by element in the order of the structure's list, and are given only where an element's atoms differ by 0.05 e or more.", "A Bader charge is not an oxidation state: in a salt it's usually smaller, and in an alloy it also counts how the atoms share the space.", "Our own script averages the atoms' charges, and gives any maximum of the density on a bond between two like atoms of a non-metal or metalloid to those atoms.", "The remaining notes are on the crystal's structure and ground state.", "In our tests on oxides, the gap in r²SCAN with a U missed measured ones by 0.5 eV on average, and was about as often too wide as too narrow.", "r²SCAN+U+rVV10 can choose the wrong magnetic order, or give one to a crystal that really has none."], "structure": {"cell": {"a": 13.879, "b": 7.992, "c": 4.903, "beta": 110.89}, "sites": [["Fe", "4e", 0, 0.1146, 0.25], ["B", "4e", 0, 0.8013, 0.25], ["As", "8f", 0.1827, 0.3653, 0.1566], ["O", "8f", 0.0488, 0.2973, 0.0214], ["O", "8f", 0.0742, 0.0918, 0.6798], ["O", "8f", 0.1707, 0.4325, 0.492]], "relaxed_in": "r²SCAN+U+rVV10 (U = 2.5 eV on Fe)", "starting_structure": "a calculated one from the Alexandria database"}, "values": {"mean_charges_e": {"Fe": 1.91, "B": 2.42, "As": 1.84, "O": -1.34}, "charges_of_unlike_sites_e": {"O1": -1.38, "O2": -1.41, "O3": -1.22}, "mean_basin_volumes_Å3": {"Fe": 8.5, "B": 1.2, "As": 15.7, "O": 14.3}}, "ground_state": {"method": "r²SCAN+U+rVV10", "program": "our DFT code", "energy_above_hull_meV_per_atom": 139, "magnetic_order": "antiferromagnetic"}, "run_times": {"this_property": ["Our DFT code, r²SCAN+U+rVV10 single point with Bader charges (20 atoms, 144 k-points, spin-polarised): 48 s on 16 vCPUs (AMD EPYC)."]}}